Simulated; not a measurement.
{"formula": "ZnBe2S3", "space_group": "Fdd2", "property": "band gap under pressure", "method": {"name": "r²SCAN, from cells of slightly less and more volume with the shape and atoms relaxed, at 0 K", "program": "dft", "known_error": "In our tests of r²SCAN on nine mostly stiff crystals without moments, the gap's dE/d ln V was on average 1.0 eV from the measured one and its dE/dP 7 meV per GPa, though a soft crystal's error per GPa can be many times that."}, "notes": ["The remaining notes are on the crystal's structure and ground state.", "The gap in r²SCAN is typically 20 to 30% too narrow, by our tests."], "values": {"gap_slope_with_pressure_meV_per_GPa": -24.9, "gap_slope_with_log_volume_eV": 2.25, "least_direct_gap_slope_with_log_volume_eV": 2.25, "hydrostatic_bulk_modulus_GPa": 90.3}, "structure": {"cell": {"a": 7.148, "b": 21.424, "c": 10.031}, "sites": [["Zn", "16b", 0.0017, 0.1696, 0], ["Be", "8a", 0, 0, 0.0005], ["Be", "8a", 0, 0, 0.4999], ["Be", "16b", 0.0009, 0.1656, 0.4991], ["S", "16b", 0.0018, 0.2576, 0.1332], ["S", "16b", 0.0161, 0.4212, 0.6233], ["S", "16b", 0.0162, 0.0825, 0.6174]], "relaxed_in": "r²SCAN", "starting_structure": "a calculated one from the Alexandria database"}, "ground_state": {"method": "r²SCAN", "program": "dft", "energy_above_hull_meV_per_atom": 19, "band_gap_eV": 3.55, "magnetic_order": "none"}, "notes_on_the_results": {"notes": ["With 2% less and more volume (steps of 0.02 in ln V), and the shape and atoms relaxed, the pressure changes by +1.88 and −1.74 GPa, which is a bulk modulus of 90.3 GPa. Each 1% of volume changes a by 0.33%, b by 0.33% and c by 0.34%.", "The r²SCAN gap changes by −46 meV when squeezed and by +44 meV when stretched, so dE/d ln V is 2.25 eV and dE/dP is −24.9 meV per GPa.", "The gap stays direct, so the least direct gap has nearly the same slope."]}, "run_times": {"this_property": ["r²SCAN relaxation in a fixed cell, 6 runs (24 atoms, 96 k-points): from 12 s (1 step) to 26 s (3 steps) on 16 vCPUs (AMD EPYC), summing to 1.8 min.", "r²SCAN single point with band energies, 3 runs (24 atoms, 32 k-points, bands at 22 k-points): 9 to 10 s each on 16 vCPUs (AMD EPYC), summing to 28 s.", "Together these used 37 vCPU-minutes."]}}